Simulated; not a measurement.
{"formula": "BaIr2Sb2", "space_group": "P2_1/m", "property": "Mössbauer parameters", "of": {"nucleus": "193Ir"}, "method": {"name": "r²SCAN", "program": "dft", "known_error": "These runs use's own PAW data, which differ from the ground state's."}, "notes": ["Spin–orbit coupling is left out, which can move the gradients at and beside Ir and Sb. In our tests it moved some heavy elements' by next to nothing, and Bi's in Bi₂Se₃ by over half."], "structure": {"cell": {"a": 4.767, "b": 4.687, "c": 10.411, "beta": 91.73}, "sites": [["Ba", "2e", 0.2408, 0.25, 0.2496], ["Ir", "2e", 0.2604, 0.25, 0.6195], ["Ir", "2e", 0.8128, 0.25, 0.0061], ["Sb", "2e", 0.2926, 0.25, 0.8804], ["Sb", "2e", 0.7528, 0.25, 0.5012]], "relaxed_in": "r²SCAN", "starting_structure": "a calculated one, made by putting other elements into a structure from the Materials Project or the Crystallography Open Database and relaxing it with the learned potential PET-OMat"}, "values": {"sites": {"Ir1": {"isomer_shift_mm_per_s": -0.15, "quadrupole_splitting_mm_per_s": -1.07, "Vzz_1e21_V_per_m2": -6.79, "asymmetry": 0.4, "Vzz_axis": "towards a neighbouring Sb"}, "Ir2": {"isomer_shift_mm_per_s": -0.6, "quadrupole_splitting_mm_per_s": 2.55, "Vzz_1e21_V_per_m2": 16.3, "asymmetry": 0.31, "Vzz_axis": "at 85° to its shortest bond (to Sb)"}}, "mean_isomer_shift_mm_per_s": -0.38}, "ground_state": {"method": "r²SCAN", "program": "dft", "energy_above_hull_meV_per_atom": 50, "magnetic_order": "none"}, "notes_on_the_results": {"notes": ["The parameters are for atoms at rest. Velocities are for the γ ray of 73 keV. The splitting has the sign of eQVzz, for the ground level's tabulated quadrupole moment Q of +751 mb (Stone, IAEA, INDC(NDS)-0833, 2021). A site's number counts its element's sites in the structure's order.", "By Löwdin's projections in the DFT code, Ir1's d orbitals hold 8.24 electrons, and dxy + dx²−y² − (dxz + dyz)/2 − dz² is −0.16, with z along the axis of Vzz; Ir2's d orbitals hold 8.24 electrons, and dxy + dx²−y² − (dxz + dyz)/2 − dz² is −0.16, with z along the axis of Vzz. These counts move charge from anions to cations, so they compare only between sites with like neighbours, and to about 0.03 electron. A positive imbalance makes Vzz more positive, but uneven p orbitals, which aren't counted, often outweigh it.", "The isomer shift is against Ir metal, from the density at the nucleus by a straight line that is fitted to the measured shifts of 7 sites. So few sites make the known error itself unsure, and five of them are complex ions, which we calculated in salts of our own choice."]}, "run_times": {"this_property": ["r²SCAN single point with electric field gradients (10 atoms, 1,716 k-points): 34 s on 16 vCPUs (AMD EPYC).", "r²SCAN single point with electric field gradients on a coarser k-mesh as a check (10 atoms, 800 k-points): 3.9 min on 4 vCPUs (Intel Xeon).", "r²SCAN single point (10 atoms, 384 k-points): 22 s on 16 vCPUs (AMD EPYC).", "Together these used 30 vCPU-minutes."]}}